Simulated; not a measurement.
{"material": "YPd3S4", "space_group": "Pm-3n (223)", "method": "Plane-wave PAW DFT in our DFT code, on a perfect, fully ordered crystal, which may really be disordered, or stable only at another pressure or temperature. The main method, r²SCAN, relaxed it at 0 K within its space group, and searched its primitive cell for a lower electronic or magnetic state. Its Fermi surface is in r²SCAN, PBEsol, LAK (the meta-GGA of Lebeda, Aschebrock and Kümmel), HSE06 and r²SCAN with spin–orbit coupling, all from that structure and any moments, with no further search. Spin–orbit coupling is left out unless it's named. The interpolated bands were cut into sheets at a row of energies, for a thermal mean at 295 K, and Chambers's formula was summed over the electrons' semiclassical orbits on them, without magnetic breakdown. Except in any section on phonons, the scattering isn't calculated. Every state is assumed to have either the same mean free path λ or the same relaxation time, whose size then cancels from the weak-field Hall coefficient. In LAK and HSE06 the sheets are the program's coarser ones, since the run with the usual ones failed. The Hall tensors for assumed scattering in LAK and HSE06, at 295 K, and any bands' parts of them, come instead from further runs, in which our own code summed the weak-field limit of Chambers's formula over the sheets' triangles, with no orbits. Those sheets were cut at the usual accuracy.", "definitions": "The Hall tensor R is that of E = (R B) × J, and is negative for electrons. Its mean is a third of its trace. The Hall density is 1/|eR|, from that mean, and counts the carriers only for a single round pocket. ρλ is the resistivity times an equal path, and its mean is that of the mean conductivity. The Hall mobility is the size of the mean R over the mean resistivity, so in an anisotropic metal it mixes directions. It's left out where the anisotropy is extreme, or puts it above the mobility for every choice of axes. The ballistic conductance is per area of the named plane. x lies along a, y in the plane of a and b, and z at right angles to both.", "tests": "Our tests, as shares of a Hall tensor's largest component (or of 0.5e-10 m³/C, if that is more), for assumed scattering: in the main method, finer meshes and sheets moved about 4,000 metals' tensors at 0 K by a median 0.3%, about one in 100 by over 10%, and the worst by 56%. Our own sum over the triangles stands in for the orbits where the usual sheets failed, where ρλ differs over tenfold between directions, or where the tensors at 0 and 295 K lie very far apart. In PBEsol, VASP with BoltzTraP2 repeated 131 cells of up to 8 atoms within a median 2.5% for equal paths and 5% for equal times, though a tenth were over about 20% off, and the worst 73%. The finer settings moved the mean transverse magnetoresistance at 100 T nm by a median 0.3% of itself and up to 20%, where it's over 0.001%. HSE06's k-mesh is twice as coarse as the others', and neither it nor the phonons' meshes were tested.", "lab_check": "Our Hall coefficients missed their lab check, which was fixed beforehand for equal paths. In 15 nonmagnetic compounds at room temperature, two of them silicides and none an aluminide, the main method's differed from the measured ones by a median 59%, with one sign wrong, and 5 of 14 elements' signs were wrong too. For equal times the compounds' differed by 57%, with no sign wrong. With the phonons' own scattering they differed by 39%, with no sign wrong, in the 14 that gave a value. Most of the measurements are of films or were read off figures, and three doubtful ones were left out. Other studies of three of our worst misses, which we looked for only afterwards, differ from those used by up to tenfold and lie nearer to ours, so these figures may overstate our errors up to twofold.", "doubts": ["Some of these results are doubtful; see the notes after them."], "with_the_phonons'_scattering": "Its phonons weren't calculated, so its stability is unchecked too.", "Hall_coefficient_at_295_K_for_assumed_scattering_1e-10_m3_C": {"r²SCAN": {"equal_mean_free_paths": 2.1, "equal_relaxation_times": -6.72}, "PBEsol": {"equal_mean_free_paths": -0.477, "equal_relaxation_times": -9.1}, "LAK": {"equal_mean_free_paths": 1.56, "equal_relaxation_times": -6.75}, "HSE06": {"equal_mean_free_paths": 3.82, "equal_relaxation_times": -4.71}, "r²SCAN with spin–orbit coupling": {"equal_mean_free_paths": 2.48, "equal_relaxation_times": -5.17}}, "its_mean_for_equal_paths": {"sign": "The methods disagree on its sign.", "range_across_methods_1e-10_m3_C": 4.3, "as_percent_of_their_mean_size": 210.0, "equal_times_give_the_opposite_sign_in": ["r²SCAN", "LAK", "HSE06", "r²SCAN with spin–orbit coupling"]}, "from_that_mean": {"PBEsol": {"sign": "as of electrons", "Hall_density_1e22_per_cm3": 13.1, "Hall_density_per_atom": 2.43, "Hall_mobility_for_each_nm_of_path_cm2_V_s": 0.184}}, "by_band_in_r²SCAN_for_equal_paths": {"about": "The bands near the Fermi level, upwards in energy, but for those with next to no part. Two that a screw axis sticks together on a face of the zone count as one.", "bands": [{"percent_of_the_conductivity": 58.4, "part_of_the_mean_Hall_coefficient_1e-10_m3_C": 7.88}, {"percent_of_the_conductivity": 41.5, "part_of_the_mean_Hall_coefficient_1e-10_m3_C": -5.68}, {"percent_of_the_conductivity": 0.1, "part_of_the_mean_Hall_coefficient_1e-10_m3_C": -0.104}]}, "magnetoresistance": {"about": "The rise of the resistivity in a field, in % and to no finer than 0.001, for equal paths. It depends only on the field times the path. A mean is over fields and currents along x, y and z. These values have no lab check.", "transverse_mean": {"r²SCAN": {"100 T nm": 3.0, "1000 T nm": 70.0}, "PBEsol": {"100 T nm": 3.1, "1000 T nm": 73.0}, "LAK": {"100 T nm": 2.7, "1000 T nm": 67.0}, "HSE06": {"100 T nm": 3.1, "1000 T nm": 70.0}, "r²SCAN with spin–orbit coupling": {"100 T nm": 2.5, "1000 T nm": 70.0}}, "longitudinal_mean": {"r²SCAN": {"100 T nm": 1.6, "1000 T nm": 18.0}, "PBEsol": {"100 T nm": 1.6, "1000 T nm": 19.0}, "LAK": {"100 T nm": 1.4, "1000 T nm": 16.0}, "HSE06": {"100 T nm": 1.7, "1000 T nm": 17.0}, "r²SCAN with spin–orbit coupling": {"100 T nm": 1.2, "1000 T nm": 15.0}}}, "Fermi_surface": {"r²SCAN": {"rho_lambda_1e-16_ohm_m2": 27.7, "mean_speed_1e5_m_s": 3.59, "ballistic_conductance_1e15_S_m2": {"(001)": 0.244, "(110)": 0.27, "(111)": 0.286}}, "PBEsol": {"rho_lambda_1e-16_ohm_m2": 25.9, "mean_speed_1e5_m_s": 3.51, "ballistic_conductance_1e15_S_m2": {"(001)": 0.264, "(110)": 0.289, "(111)": 0.304}}, "LAK": {"rho_lambda_1e-16_ohm_m2": 28.8, "mean_speed_1e5_m_s": 3.53, "ballistic_conductance_1e15_S_m2": {"(001)": 0.233, "(110)": 0.259, "(111)": 0.275}}, "HSE06": {"rho_lambda_1e-16_ohm_m2": 28.7, "mean_speed_1e5_m_s": 4.2, "ballistic_conductance_1e15_S_m2": {"(001)": 0.233, "(110)": 0.26, "(111)": 0.276}}, "r²SCAN with spin–orbit coupling": {"rho_lambda_1e-16_ohm_m2": 29.2, "mean_speed_1e5_m_s": 3.42, "ballistic_conductance_1e15_S_m2": {"(001)": 0.23, "(110)": 0.256, "(111)": 0.272}}}, "at_0_K": {"Hall_coefficient_1e-10_m3_C": {"r²SCAN": {"equal_mean_free_paths": 4.41, "equal_relaxation_times": -5.85}}, "largest_change_of_a_component_with_finer_meshes_and_sheets_in_r²SCAN": {"equal_mean_free_paths": {"1e-10_m3_C": 0.011, "percent_of_the_largest_component": 0.3}, "equal_relaxation_times": {"1e-10_m3_C": 0.008, "percent_of_the_largest_component": 0.1}}}, "copper_calculated_likewise": {"Hall_coefficient_at_295_K_1e-10_m3_C": {"with_the_phonons'_scattering": {"r²SCAN": -0.399, "PBEsol": -0.389, "RPBE": -0.477}, "equal_mean_free_paths": {"r²SCAN": -0.357, "PBEsol": -0.358, "LAK": -0.35, "HSE06": -0.375}, "equal_relaxation_times": {"r²SCAN": -0.452, "PBEsol": -0.453, "LAK": -0.444, "HSE06": -0.472}}, "transverse_magnetoresistance_at_100_T_nm_percent": {"r²SCAN": 0.027, "PBEsol": 0.027, "LAK": 0.027, "HSE06": 0.028}}, "structure_in_r²SCAN": {"conventional_cell": {"lengths_A": [6.6719, 6.6719, 6.6719], "angles_deg": [90.0, 90.0, 90.0]}, "primitive_vectors_A": [[6.6719, 0.0, 0.0], [0.0, 6.6719, 0.0], [0.0, 0.0, 6.6719]], "fractional_sites": [["Y", 0.0, 0.0, 0.0], ["Y", 0.5, 0.5, 0.5], ["Pd", 0.25, 0.0, 0.5], ["Pd", 0.75, 0.0, 0.5], ["Pd", 0.5, 0.25, 0.0], ["Pd", 0.5, 0.75, 0.0], ["Pd", 0.0, 0.5, 0.25], ["Pd", 0.0, 0.5, 0.75], ["S", 0.25, 0.25, 0.25], ["S", 0.75, 0.75, 0.25], ["S", 0.75, 0.25, 0.75], ["S", 0.25, 0.75, 0.75], ["S", 0.75, 0.75, 0.75], ["S", 0.25, 0.25, 0.75], ["S", 0.25, 0.75, 0.25], ["S", 0.75, 0.25, 0.25]]}, "notes_on_the_results": {"doubts": ["In HSE06 the program warned of a possible lower state, with a gap or unpaired spins, though true metals can get that warning too. None was searched for.", "The mean Hall coefficient's sign depends on the scattering: r²SCAN's for equal paths is the opposite of that for equal times, and so may be wrong.", "In r²SCAN its bands' parts of the mean Hall coefficient for equal paths nearly cancel, so unequal scattering could change even its sign.", "In LAK the Hall tensor's terms change sharply with energy, which our row of energies may not resolve, so at 295 K it may be 10% off or more."]}, "run_times": ["r²SCAN relaxation of the crystal, with a search for lower electronic states, in our DFT code (16 atoms): 43 s on 32 vCPUs (AMD EPYC).", "r²SCAN Fermi sheets at 295 K, with their orbits in a magnetic field, in our DFT code (16 atoms): 355 s on 16 vCPUs (AMD EPYC).", "r²SCAN Fermi sheets at 0 K, with their orbits in a magnetic field, in our DFT code, 2 runs (16 atoms): 45 to 52 s each on 16 vCPUs (Intel Xeon).", "PBEsol Fermi sheets at 295 K, with their orbits in a magnetic field, in our DFT code (16 atoms): 173 s on 16 vCPUs (Intel Xeon).", "LAK Fermi sheets at 295 K, with their orbits in a magnetic field, in our DFT code, in which at least one calculation stopped for want of memory: 124 s on 16 vCPUs (Intel Xeon).", "LAK Fermi sheets at 295 K, with their orbits in a magnetic field, in our DFT code (16 atoms): 23 s on 16 vCPUs (AMD EPYC).", "HSE06 Fermi sheets at 295 K, with their orbits in a magnetic field, in our DFT code, in which at least one calculation stopped for want of memory: 390 s on 16 vCPUs (Intel Xeon).", "HSE06 Fermi sheets at 295 K, with their orbits in a magnetic field, in our DFT code (16 atoms): 29 s on 16 vCPUs (AMD EPYC).", "r²SCAN with spin–orbit coupling Fermi sheets at 295 K, with their orbits in a magnetic field, in our DFT code (16 atoms): 364 s on 16 vCPUs (Intel Xeon).", "LAK Fermi sheets at 295 K, for the sum over their triangles, in our DFT code (16 atoms): 555 s on 16 vCPUs (Intel Xeon).", "HSE06 Fermi sheets at 295 K, for the sum over their triangles, in our DFT code (16 atoms): 574 s on 16 vCPUs (Intel Xeon)."]}